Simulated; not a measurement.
{"material": "amorphous GeO₂", "defect": "interstitial H", "method": "These results are calculated by density functional theory, in the hybrid HSE06 unless a key names another functional. The film is modelled by 6 periodic cells, with no surface, which were chosen from 11 for a low energy and a wide gap. First the learned potential PET-MAD-S 1.6 quenched them from the melt at about 60 K/ps, with springs to keep hot anions from pairing. r²SCAN then aged each by keeping whichever of over 100 local disturbances lowered it, and r²SCAN+rVV10 relaxed it to zero stress. Plain r²SCAN then relaxed its atoms once more. Each site is a random hollow of a cell. The film only relaxes about the defect, and isn't melted or annealed with it, so an impurity that was there during growth may be bonded otherwise. The search can move the defect by a bond or more, and to another place at each charge. Our plane-wave PAW DFT code relaxed each charge at fixed volume and spin, first in r²SCAN (500 eV) from distorted starts and from the neighbouring charges' structures, and then in HSE06 (450 eV) from the best of those, at the k-point (¼, ¼, ¼), with Γ too for the band edges. Spin–orbit coupling and zero-point motion are left out. Charged cells have Kumagai and Oba's correction, and vertical levels that of Gake et al., both in our own code, with the film's dielectric constants from perturbation theory in r²SCAN, at Γ in one to three of its cells.", "known_error": "In our tests, mostly on vacancies, H and main-group guests in oxides and nitrides, a site's thermodynamic level in HSE06 moved by 0.05 eV in VASP at the same structures (root mean square), by 0.2 in a cell four times as large, and by 0.2 with 60% more starts, which moved a mean of six sites by 0.1. Most hardly moved, and a few by 1 eV or more. Those starts moved HSE06's vertical levels by 0.4 eV, and formation energies in both HSE06 and r²SCAN by 0.2, apart from two sites in Si₃N₄. Where we compared them, HSE06's gaps of such cells lay from about 1.5 eV under measured ones (SiO₂ and AlN) to about 1 over (Nb₂O₅), so whether a level near an edge is in a real film's gap isn't settled.", "check_against_measurements": "In HSE06, eleven vertical levels in amorphous oxides were 0.9 eV from measured absorption, photoemission and detrapping energies (root mean square), which misses our bar of 0.6, though an absorption also has the attraction that these leave out. The error in a change was 1.2 eV, against 2.1 for predicting none. HSE06's thermodynamic levels in two silicate glasses failed against redox potentials in melts: under 80% of pairs were in order, and changes were worse than predicting none. A melt compensates each charge and these cells don't, and the errors follow the defect's charge, by about 1 eV for each unit.", "definitions": "A level is the Fermi level at which two relaxed charges are equal in energy, whatever barrier lies between them. A vertical level keeps the atoms of its first charge, and has no attraction between electron and hole. Each method's edges are its own highest filled and lowest empty levels of the same cell with nothing added. They can be tail states, and they and the film's own traps can lie on the miscoordinated atoms that a fast quench leaves. U is the level at which a charge gains an electron less that at which it loses one. It is given only at sites where every carrier is on or beside the defect, so its mean needn't be the difference of the mean levels. A carrier counts as spread if under about half of it lies in a sphere of 15 atoms' volume. So small a cell can't hold a shallow, hydrogen-like state. A state with no unpaired electron is spin-restricted. Each method has its own state of each charge, which is the lowest that it found, except that one with a spread carrier has to be 0.7 eV lower to count, and one with a carrier trapped elsewhere 0.5 eV. Charges that weren't tried can be lower, as the film itself can trap further carriers. A bond is any contact within 0.45 Å of the covalent radii's sum that no third atom bridges at over 80°. Formation energies have the Fermi level at the method's own valence edge, and exchange atoms with H₂ molecules. They leave out what the glass itself gained, where undoing the defect shows a gain. An atom's spin or share is that in its Voronoi cell.", "charges_tried": ["+1", "0", "−1"], "site": "1 of 6", "place_angstrom": [2.77, 3.81, 2.71], "the_host_cells_atoms_by_number_of_bonds_in_r2scan": {"Ge": {"4": 36}, "O": {"2": 72}}, "structure_before_relaxing_made_from_the_r2scan_host": {"lattice_angstrom": [[11.444, -0.068, -0.373], [-0.068, 12.42, 0.459], [-0.373, 0.459, 12.699]], "positions_angstrom": {"Ge1": [3.76, 1.46, 8.54], "Ge2": [0.64, 10.19, 10.14], "Ge3": [9.76, 11.11, 5.65], "Ge4": [7.08, 12.01, 9.67], "Ge5": [5.91, 4.74, 8.58], "Ge6": [6.96, 0.12, 1.42], "Ge7": [3.32, 8.8, 7.38], "Ge8": [0.88, 7.41, 3.14], "Ge9": [10.49, 8.45, 7.55], "Ge10": [5.76, 1.45, 11.22], "Ge11": [6.03, 5.96, 5.7], "Ge12": [4.54, 4.21, 11.34], "Ge13": [0.27, 11.69, 3.42], "Ge14": [8.16, 3.76, 5.12], "Ge15": [1.44, 3.83, 12.11], "Ge16": [4.86, 7.42, 12.42], "Ge17": [2.68, 9.98, 2.54], "Ge18": [5.54, 9.24, 9.69], "Ge19": [11.09, 4.19, 6.23], "Ge20": [-0.17, 1.21, 6.78], "Ge21": [9.24, 10.26, 10.93], "Ge22": [9.39, 7.96, 2.38], "Ge23": [6.57, 2.08, 7.36], "Ge24": [7.41, 10.18, 3.67], "Ge25": [11.04, 1.77, 0.88], "Ge26": [1.26, 6.89, 6.11], "Ge27": [7.54, 7.35, 8.1], "Ge28": [8.21, 2.91, 2.11], "Ge29": [0.89, 6.27, 0.23], "Ge30": [9.81, 11.58, 0.73], "Ge31": [2.2, 9.34, 12.5], "Ge32": [4.9, 8.51, 4.62], "Ge33": [7.41, 5.89, 1.35], "Ge34": [0.74, 2.91, 9.08], "Ge35": [9.13, 7.42, 12.09], "Ge36": [1.94, 11.64, 7.79], "O37": [2.0, 11.35, 3.38], "O38": [0.73, 11.54, 9.04], "O39": [10.75, 7.72, 3.42], "O40": [8.85, 8.56, 10.79], "O41": [8.56, 11.0, 12.35], "O42": [9.99, 7.98, 0.74], "O43": [-0.13, 2.69, 5.87], "O44": [2.2, 10.05, 10.9], "O45": [10.34, 1.03, 12.32], "O46": [4.0, 8.82, 8.98], "O47": [7.2, 0.84, 10.44], "O48": [-0.19, 7.68, 6.62], "O49": [9.27, 7.39, 8.2], "O50": [3.12, 3.36, 11.92], "O51": [4.82, 2.18, 7.36], "O52": [8.93, 3.19, 3.67], "O53": [0.53, 3.16, 10.78], "O54": [8.59, 9.48, 2.59], "O55": [8.43, 6.52, 2.62], "O56": [9.79, 12.65, 6.44], "O57": [5.65, 8.4, 11.22], "O58": [6.99, 0.42, 7.7], "O59": [0.75, 5.27, 5.72], "O60": [0.22, 4.37, 8.26], "O61": [11.0, 10.74, 1.7], "O62": [6.97, 1.68, 2.2], "O63": [11.59, 8.7, 8.89], "O64": [5.23, 5.09, 7.0], "O65": [6.9, 4.88, 4.66], "O66": [10.4, 6.26, 11.86], "O67": [4.81, 5.71, 12.12], "O68": [1.22, 12.79, 6.71], "O69": [9.61, 2.77, 1.06], "O70": [6.83, 8.86, 8.59], "O71": [6.88, 6.09, 9.13], "O72": [2.57, 7.23, 7.22], "O73": [4.83, 6.77, 4.71], "O74": [4.55, 9.16, 6.2], "O75": [8.69, -0.15, 1.33], "O76": [0.0, 0.98, 2.76], "O77": [1.9, 7.39, 4.55], "O78": [6.58, 8.83, 4.34], "O79": [4.05, 9.3, 3.34], "O80": [2.1, 10.03, 7.13], "O81": [0.99, 2.8, 0.84], "O82": [7.37, 2.39, 5.86], "O83": [7.71, 6.5, 12.42], "O84": [2.35, 2.47, 8.58], "O85": [0.73, 8.37, 12.38], "O86": [6.99, 3.35, 8.51], "O87": [9.37, 4.56, 6.12], "O88": [4.39, 1.25, 10.16], "O89": [9.79, 9.9, 6.9], "O90": [6.29, 11.24, 2.87], "O91": [8.56, 11.1, 9.56], "O92": [7.15, 7.08, 6.42], "O93": [11.1, 10.93, 4.53], "O94": [5.89, 3.14, 11.66], "O95": [1.48, 8.75, 2.23], "O96": [4.52, 4.48, 9.6], "O97": [3.01, 10.24, 0.84], "O98": [10.94, 10.61, 10.99], "O99": [3.29, 8.02, 12.79], "O100": [8.21, 11.12, 4.89], "O101": [0.92, 6.08, 1.99], "O102": [5.96, 0.07, 0.0], "O103": [3.44, 12.25, 8.41], "O104": [5.73, 10.94, 10.03], "O105": [7.15, 4.21, 1.62], "O106": [1.58, 5.57, 12.19], "O107": [-0.32, 1.65, 8.48], "O108": [6.05, 6.98, 1.27], "H109": [2.77, 3.81, 2.71]}}, "gap_in_hse06_ev": 5.41, "gap_in_r2scan_ev": 4.13, "levels": [{"charges": "+1/0", "above_valence_edge_in_hse06_ev": 4.15, "below_conduction_edge_in_hse06_ev": 1.26, "above_valence_edge_in_r2scan_ev": 3.3, "notes_on_hse06": ["Here a carrier lies mainly on the film's atoms beyond the defect's first neighbours at charge 0, in a trap that the film has anyway or that the defect made."]}, {"charges": "0/−1", "above_valence_edge_in_hse06_ev": 4.13, "below_conduction_edge_in_hse06_ev": 1.27, "above_valence_edge_in_r2scan_ev": 3.1, "notes_on_hse06": ["Here a carrier lies mainly on the film's atoms beyond the defect's first neighbours at charge 0, in a trap that the film has anyway or that the defect made."]}, {"charges": "+1/−1", "above_valence_edge_in_hse06_ev": 4.14, "below_conduction_edge_in_hse06_ev": 1.27, "above_valence_edge_in_r2scan_ev": 3.2}], "vertical_levels": [{"from_charge": "−1", "to_charge": "0", "above_valence_edge_in_hse06_ev": 2.56, "below_conduction_edge_in_hse06_ev": 2.85}], "states_in_hse06": [{"charge": "+1", "unpaired_electrons": 0, "carriers": "on or beside the defect", "lowest_of_the_charges_tried_at_fermi_levels": "below 4.14 eV", "formation_energy_in_hse06_ev": -3.34, "formation_energy_in_r2scan_ev": -2.42, "correction_included_in_hse06_ev": 0.33, "bonds_of_the_added_H": "O at 0.97 Å", "unpaired_electrons_tried_in_either_method": [0], "starts": {"HSE06": 2, "r²SCAN": 26}, "largest_force_ev_per_angstrom": 0.032, "relaxed_positions_of_atoms_that_moved_over_0.15_angstrom": {"Ge25": [10.94, 1.96, 0.71], "O39": [10.71, 7.56, 3.51], "O48": [-0.18, 7.45, 6.75], "O54": [8.69, 9.52, 2.75], "O55": [8.3, 6.58, 2.7], "O56": [9.83, 12.57, 6.59], "O61": [11.0, 10.94, 1.66], "O85": [0.73, 8.48, 12.54], "O89": [9.83, 9.74, 6.76], "O95": [1.27, 8.98, 2.54], "O99": [3.28, 8.03, 12.64], "O101": [1.06, 6.19, 2.05], "H109": [0.07, 1.66, 3.51]}}, {"charge": "0", "unpaired_electrons": 1, "carriers": "some trapped elsewhere in the film", "formation_energy_in_hse06_ev": 0.81, "formation_energy_in_r2scan_ev": 0.88, "bonds_of_the_added_H": "O at 0.97 Å", "atoms_with_most_spin": [{"atom": "Ge13", "spin": 0.52, "from_the_added_atom_angstrom": 3.1, "bonds": "O at 1.79, O at 1.80, O at 1.81 Å"}, {"atom": "O93", "spin": 0.15, "from_the_added_atom_angstrom": 4.2, "bonds": "Ge at 1.75, Ge at 1.81 Å"}], "other_minima": [{"uncorrected_energy_over_this_in_hse06_ev": 0.2, "unpaired_electrons": 1}], "unpaired_electrons_tried_in_either_method": [1], "starts": {"HSE06": 2, "r²SCAN": 31}, "largest_force_ev_per_angstrom": 0.036, "relaxed_positions_of_atoms_that_moved_over_0.15_angstrom": {"Ge3": [9.76, 10.93, 5.79], "Ge9": [10.5, 8.33, 7.66], "Ge13": [0.43, 11.72, 3.86], "Ge15": [1.37, 4.04, 11.97], "Ge21": [9.32, 10.42, 11.1], "Ge25": [10.83, 2.24, 0.77], "Ge28": [7.98, 3.04, 2.0], "Ge30": [9.94, 11.82, 0.95], "Ge33": [7.29, 6.02, 1.37], "O37": [2.15, 11.23, 3.64], "O39": [10.73, 7.44, 3.46], "O40": [8.86, 8.74, 10.96], "O41": [8.78, 11.18, 12.56], "O45": [10.33, 1.29, 12.44], "O49": [9.28, 7.28, 8.31], "O50": [3.04, 3.5, 11.95], "O52": [8.82, 3.18, 3.54], "O54": [8.74, 9.53, 2.77], "O55": [8.26, 6.62, 2.68], "O61": [11.18, 11.12, 1.93], "O62": [6.8, 1.76, 2.1], "O69": [9.28, 3.06, 0.82], "O75": [8.71, 0.02, 1.47], "O76": [-0.2, 1.73, 2.76], "O79": [4.01, 9.06, 3.19], "O81": [0.75, 3.27, 0.67], "O85": [0.69, 8.53, 12.42], "O89": [9.73, 9.77, 7.08], "O91": [8.6, 11.21, 9.74], "O93": [11.08, 10.56, 4.7], "O94": [5.79, 3.11, 11.76], "O95": [1.29, 8.86, 2.35], "O99": [3.22, 8.06, 12.66], "O100": [8.18, 11.0, 5.09], "O101": [1.05, 6.14, 1.91], "O105": [6.91, 4.37, 1.69], "O106": [1.55, 5.77, 11.94], "O108": [5.95, 7.1, 1.21], "H109": [-0.51, 2.26, 3.5]}}, {"charge": "−1", "unpaired_electrons": 0, "lowest_of_the_charges_tried_at_fermi_levels": "above 4.14 eV", "formation_energy_in_hse06_ev": 4.94, "formation_energy_in_r2scan_ev": 3.99, "correction_included_in_hse06_ev": 0.22, "bonds_of_the_added_H": "O at 0.97 Å", "other_minima": [{"uncorrected_energy_over_this_in_hse06_ev": 0.18, "unpaired_electrons": 0, "carriers": "some trapped elsewhere in the film"}, {"uncorrected_energy_over_this_in_hse06_ev": 0.25, "unpaired_electrons": 0}], "unpaired_electrons_tried_in_either_method": [0], "starts": {"HSE06": 3, "r²SCAN": 20}, "largest_force_ev_per_angstrom": 0.033, "relaxed_positions_of_atoms_that_moved_over_0.15_angstrom": {"Ge3": [9.64, 11.12, 5.76], "Ge8": [0.73, 7.33, 3.2], "Ge12": [4.8, 4.33, 11.61], "Ge13": [0.17, 11.76, 3.52], "Ge15": [1.62, 3.72, 12.17], "Ge16": [4.75, 7.76, 12.0], "Ge17": [2.4, 9.97, 2.65], "Ge18": [5.7, 9.26, 9.47], "Ge22": [9.24, 7.87, 2.37], "Ge27": [7.59, 7.28, 7.97], "Ge29": [1.07, 6.26, 0.29], "Ge31": [2.42, 9.63, 12.5], "Ge32": [4.77, 8.47, 4.51], "Ge33": [7.28, 5.81, 1.04], "O37": [1.88, 11.35, 3.59], "O39": [10.52, 7.3, 3.41], "O44": [2.2, 10.21, 10.87], "O46": [4.11, 8.93, 8.85], "O50": [3.24, 3.22, 11.97], "O54": [8.67, 9.46, 2.77], "O55": [7.98, 6.68, 2.39], "O57": [5.98, 8.36, 10.93], "O58": [7.15, 0.47, 7.64], "O59": [0.7, 5.26, 5.87], "O60": [0.09, 4.33, 8.34], "O66": [10.62, 6.45, 11.78], "O67": [3.55, 7.01, 11.0], "O70": [6.94, 8.86, 8.33], "O74": [4.45, 9.2, 6.06], "O77": [1.8, 7.28, 4.56], "O78": [6.44, 8.78, 4.17], "O79": [3.82, 9.16, 3.25], "O82": [7.33, 2.33, 5.72], "O83": [7.88, 6.39, 12.3], "O85": [1.3, 8.29, 12.58], "O86": [7.13, 3.42, 8.28], "O88": [4.41, 1.1, 10.15], "O93": [10.91, 11.0, 4.57], "O94": [6.03, 2.96, 11.77], "O95": [1.1, 8.85, 2.5], "O96": [4.73, 4.2, 9.7], "O97": [2.6, 10.45, 0.98], "O99": [4.06, 9.18, 12.75], "O100": [8.06, 10.99, 5.07], "O102": [5.97, -0.09, -0.02], "O104": [5.82, 10.96, 9.81], "O106": [1.72, 5.49, 12.3], "O108": [5.74, 6.54, 0.74], "H109": [3.33, 5.94, -1.24]}}]}